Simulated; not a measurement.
{"subject": "Segregation of C to the coincidence interface of Ir(111) with Ti-terminated TiN(111)", "series": ["Guests at the coincidence interface of Ir(111) with Ti-terminated TiN(111), in which the guest changes", "C at the interfaces of Ir (fcc), in which the other material or the faces that meet changes"], "method": "Plane-wave PAW r²SCAN, at a cutoff of 570 eV, with no spin–orbit coupling, zero-point energy or entropy. The periodic cell has 187 sites and one guest for every 1.02 nm² of the interface, 10.9 Å from its images. Its size is fixed, and its second interface, whose atoms are held, is 13.4 Å away across the Ir. The learned potential PET-MAD proposed forms at the interface from 72 starts. r²SCAN relaxed 7 of those forms, mostly the likeliest to be lowest. The perfect crystal, in a cell of 108 sites, was searched likewise. The starts had the guest both on sites and in holes, and an atom that it replaces goes to the perfect crystal. A guest beside a vacancy wasn't tried, and a large one may lie lower there. Nor was it tried on the sites of the TiN or inside that, where it may lie lower. Relaxations ran to 0.015 eV/Å, looser than the program's default, on 4 k-points with a Gaussian smearing of 0.25 eV. Each energy is a single point on 25 k-points, at a smearing of 0.15 eV, with a search for lower electronic states, extrapolated to no smearing. In those the program solves a few k-points and interpolates to the rest, which isn't its default, and the search's trials take a coarser mesh. The other cells' meshes are about as dense. The other methods are such single points on r²SCAN's lowest structures, scaled to their own volume of Ir: PBEsol (480 eV, lengths × 0.9959) and RPBE (480 eV, lengths × 1.011). Neighbours are an element's atoms up to 1.25 times as far as its nearest. A segregation energy is a form's energy less that of the guest's lowest form in the perfect crystal, so a negative one means that the interface binds it. Whether the guest would dissolve or precipitate isn't tested.", "known_errors": "In our tests on 6 cases at interfaces, twice the area moved the lowest segregation energy by 0.04 eV on average (8% of the mean size, and at most 0.11 eV), and the change in the work of separation by 0.07 eV on average (8% of the mean size, and at most 0.18 eV). Harder searches on other potentials found a form over 0.05 eV lower, in the bulk or at the interface, in none of 20 random cases, and on the faces in 4 of 20. None of those tests had a compound wire or SiO2. ", "lab_check": "Too few measurements could be compared to pass or fail our segregation energies at interfaces. Against the only one, a loosely measured enthalpy at Al's interface with Al₂O₃, r²SCAN bound the guest too weakly, by 57% of the measured size.", "clean_interface": {"method": "r²SCAN", "surface_cells_of_wire_and_partner": [16, 13], "angle_between_their_shortest_lattice_vectors_deg": 13.9, "wire_strain_percent": 0, "partner_principal_strains_percent": [0.8, 0.8], "wire_thickness_A": 13.4, "partner_thickness_A": 9.4, "wire_atoms_in_a_full_layer": 16, "wire_atoms_added_at_the_interface": 0, "wires_outer_layers": [{"atoms": 16, "spacing_from_the_partners_first_layer_A": 2.2}], "pairs_across_the_interface": {"Ir-N": {"shortest_A": 3.36}, "Ir-Ti": {"shortest_A": 2.41, "within_3.61_A": {"pairs_per_nm2": 46.9, "mean_A": 2.88}}}, "work_of_separation_J_m2": 5.85, "work_of_parting_one_layer_within_the_wire_J_m2": 3.65, "found_by": "learned potentials' searches over translations and the number of the wire's atoms, with the lowest forms relaxed in r²SCAN. The orientation and termination were chosen, and the interface was kept sharp."}, "in_the_perfect_crystal": [{"form": "interstitial", "r²SCAN": {"nearest_site_of_the_clean_cell_A": 1.92, "guest_to_neighbours_A": {"Ir": [2.03, 2.03, 2.03, 2.03, 2.03, 2.03]}, "guest_Voronoi_volume_A3": 8.4, "largest_move_of_the_host_A": 0.11, "guest_Bader_charge_e": -0.67}}, {"form": "off its site, with one Ir site left empty 1.9 Å away", "r²SCAN": {"site_without_the_guest": {"neighbours": "12 Ir at a mean 2.72 Å", "Voronoi_volume_A3": 14.2}, "guest_off_that_site_A": 1.86, "guest_to_neighbours_A": {"Ir": [1.99, 1.99, 1.99, 1.99, 2.05]}, "guest_Voronoi_volume_A3": 11.3, "largest_move_of_the_host_A": 0.08, "guest_Bader_charge_e": -0.59, "above_the_lowest_eV": 0.56}}], "at_the_interface": [{"form": "interstitial, on the plane", "such_places_per_nm2": 0.98, "r²SCAN": {"nearest_site_of_the_clean_cell_A": 1.89, "guest_to_neighbours_A": {"Ir": [1.98, 1.99, 1.99], "Ti": [2.19, 2.19, 2.19]}, "guest_Voronoi_volume_A3": 9.6, "largest_move_of_the_host_A": 0.1, "guest_Bader_charge_e": -1.05, "segregation_energy_eV": -2.23}}, {"form": "interstitial, on the plane", "such_places_per_nm2": 2.93, "r²SCAN": {"nearest_site_of_the_clean_cell_A": 1.72, "guest_to_neighbours_A": {"Ir": [1.93, 1.99, 2.02], "Ti": [2.03, 2.17, 2.18]}, "guest_Voronoi_volume_A3": 8.7, "largest_move_of_the_host_A": 0.22, "guest_Bader_charge_e": -1.15, "segregation_energy_eV": -1.82}}, {"form": "interstitial, on the plane", "such_places_per_nm2": 2.93, "r²SCAN": {"nearest_site_of_the_clean_cell_A": 1.68, "guest_to_neighbours_A": {"Ir": [1.95, 1.95, 2.07], "Ti": [2.06, 2.18, 2.43]}, "guest_Voronoi_volume_A3": 9.6, "largest_move_of_the_host_A": 0.31, "guest_Bader_charge_e": -1.04, "segregation_energy_eV": -1.53}}, {"form": "interstitial, on the plane", "such_places_per_nm2": 2.93, "r²SCAN": {"nearest_site_of_the_clean_cell_A": 1.69, "guest_to_neighbours_A": {"Ir": [1.92, 1.95, 2.08], "Ti": [2.05, 2.06, 2.42]}, "guest_Voronoi_volume_A3": 9.0, "largest_move_of_the_host_A": 0.24, "guest_Bader_charge_e": -1.11, "segregation_energy_eV": -1.49}}, {"form": "interstitial, on the plane", "such_places_per_nm2": 2.93, "r²SCAN": {"nearest_site_of_the_clean_cell_A": 1.51, "guest_to_neighbours_A": {"Ir": [1.93, 2.0, 2.03], "Ti": [2.05, 2.21, 2.39]}, "guest_Voronoi_volume_A3": 9.7, "largest_move_of_the_host_A": 0.42, "guest_Bader_charge_e": -1.04, "segregation_energy_eV": -1.42}}, {"form": "interstitial, on the plane", "such_places_per_nm2": 2.93, "r²SCAN": {"nearest_site_of_the_clean_cell_A": 1.77, "guest_to_neighbours_A": {"Ir": [1.94, 1.95, 2.0], "Ti": [2.09, 2.09, 2.36], "N": [2.57]}, "guest_Voronoi_volume_A3": 8.7, "largest_move_of_the_host_A": 0.18, "guest_Bader_charge_e": -1.07, "segregation_energy_eV": -1.09}}], "lowest_form": {"segregation_energy_eV": {"r²SCAN": -2.23, "PBEsol": -2.19, "RPBE": -1.99}, "agreement": "The methods agree on the sign. In r²SCAN, PBEsol and RPBE the interface binds the guest. They span 0.24 eV, or 11% of the largest."}, "cohesion": {"method": "The cell is parted between its two materials by 13 Å of vacuum, with a dipole correction, and relaxed. The change in the work of separation is the guest's energy on the faces less that in its lowest form at the interface (Rice and Wang's measure), so a positive one strengthens it and a negative one embrittles it. This is ideal brittle parting, with no plasticity, and it matters only as far as the guest gathers there. r²SCAN relaxed 3 of the potential's forms on the faces. The two materials stay joined at the cell's second interface.", "lab_check": "This sort missed its lab check, of the sign of a guest's effect on adhesion. With the guest in the lowest form that counted on either face, r²SCAN (in some cases r²SCAN+rVV10) had the right sign in 12 of 13 cases where it lowers a measured adhesion, and in 6 of 11 where it raises one (3 of 11 before we found values on oxides' faces unsound, and stopped counting them). With the guest kept on the wire's face those were 9 of 13 and 9 of 11. Most of the measurements are loose, and a bare face can be far more reactive than a real one.", "doubts": ["Some of these results are doubtful; see the notes after them."], "with_the_guest_on_the_face_of_the_wire": {"form": "added, 1.1 Å beyond the outermost plane of the face of Ir", "r²SCAN": {"guest_to_neighbours_A": {"Ir": [1.93, 1.93, 1.93]}, "largest_move_of_the_host_A": 0.12, "guest_Bader_charge_e": -0.49, "change_in_work_function_eV": 0.03, "segregation_energy_eV": -2.41}, "change_in_work_of_separation_eV_per_guest": {"r²SCAN": -0.18, "PBEsol": -0.03, "RPBE": -0.19}, "at_this_coverage": {"r²SCAN": {"J_m2": -0.03, "percent_of_the_clean_work": -0.5}}, "agreement": "In r²SCAN and RPBE it lowers the work of this parting, which isn't the easiest. In PBEsol the value is within 0.05 eV of zero. They span 0.16 eV, or 84% of the largest."}, "with_the_guest_on_the_face_of_the_other_material": {"form": "added, 1.2 Å beyond the outermost plane of the face of TiN", "r²SCAN": {"guest_to_neighbours_A": {"Ti": [1.98, 1.98, 1.98]}, "largest_move_of_the_host_A": 0.14, "guest_Bader_charge_e": -1.56, "change_in_work_function_eV": 0.15, "segregation_energy_eV": -2.66}, "change_in_work_of_separation_eV_per_guest": {"r²SCAN": -0.43, "PBEsol": -0.17, "RPBE": -0.42}, "at_this_coverage": {"r²SCAN": {"J_m2": -0.07, "percent_of_the_clean_work": -1.1}}, "agreement": "The methods agree on the sign. In r²SCAN, PBEsol and RPBE it lowers the work of separation of the interface. They span 0.26 eV, or 60% of the largest."}, "notes_on_the_results": {"doubts": ["In r²SCAN, PBEsol and RPBE, on the faces, the cell without the guest is magnetic, and the guest can change its moments.", "The clean Ir parts more easily within itself, so this isn't where the joint would break, and its own atoms may also gain by staying on the other face."]}}, "structure": {"about": "The lowest form at the interface, relaxed in r²SCAN, in Å, from the guest outwards. The interface is normal to z.", "cell": [[10.875, 0.0, 0.0], [-5.437, 9.418, 0.0], [5.437, -3.139, 22.777]], "atoms": "C 0.00 0.00 0.00; Ir 1.37 -0.84 -1.16; Ir -1.43 -0.76 -1.15; Ir 0.05 1.62 -1.15; Ti -0.51 1.69 1.29; Ti 1.73 -0.41 1.29; Ti -1.21 -1.30 1.29; N 1.23 1.24 2.39; N -1.69 0.43 2.39; N 0.47 -1.69 2.39; Ir -0.09 -3.15 -0.96; Ir 2.78 1.50 -0.96; Ir -2.69 1.66 -0.96; Ir 0.00 0.00 -3.36; Ti 0.00 -0.01 3.63; Ti -3.39 0.91 1.23; Ti 2.50 2.48 1.23; Ti 0.90 -3.41 1.24; Ir 4.04 -0.83 -0.97; Ir -2.75 -3.07 -0.96; Ir -1.29 3.92 -0.96; N -0.85 3.39 2.42; N -2.51 -2.44 2.42; N 3.37 -0.96 2.42; Ir 2.67 -3.17 -0.96; Ir -1.39 -2.34 -3.28; Ir -4.09 -0.72 -0.96; Ir 1.42 3.91 -0.96; Ir -1.33 2.38 -3.28; Ir 2.73 -0.03 -3.28; Ir 1.34 -2.39 -3.28; Ir -2.74 0.04 -3.28; Ir 1.40 2.36 -3.28; Ti -2.11 2.16 3.60; Ti 0.83 2.91 3.60; Ti 2.94 0.74 3.60; Ti -2.94 -0.74 3.60; Ti -0.82 -2.92 3.60; Ti 2.11 -2.18 3.60; Ti -2.55 3.86 1.23; Ti -2.07 -4.14 1.22; Ti 4.62 0.27 1.22; Ti 3.81 -2.63 1.23; N -0.42 1.69 4.83; N -1.25 -1.22 4.83; N 1.68 -0.48 4.83; N -3.77 2.62 2.39; N 4.16 1.95 2.39; N -0.39 -4.59 2.39; N 2.08 4.14 2.42; N -4.62 -0.28 2.42; N 2.55 -3.87 2.42; Ir -0.01 -1.58 -5.48; Ir -1.37 0.80 -5.48; Ir 1.38 0.79 -5.48; Ir -5.41 1.59 -0.91; Ir -4.07 2.38 -3.24; Ir 4.08 -2.38 -3.25; Ir -4.10 -2.34 -3.25; Ir 0.02 4.73 -3.25; Ir -4.11 3.95 -0.91; N 2.51 2.43 4.83; N -3.36 0.95 4.83; N 0.85 -3.39 4.83; Ir -2.74 -1.56 -5.46; Ir 2.72 -1.59 -5.47; Ir 0.02 3.15 -5.46; Ti 1.25 1.21 6.07; Ti -1.68 0.47 6.07; Ti 0.43 -1.70 6.07; Ir -2.71 4.71 -3.23; Ir -5.44 -0.01 -3.24; Ti 5.01 -1.45 3.60; Ir 5.44 -3.14 -0.92; Ti -5.03 1.44 3.61; Ti 3.77 3.64 3.61; Ti 1.27 -5.09 3.61; Ti -5.44 3.13 1.25; N -2.50 3.85 4.84; N 4.59 0.24 4.84; N -2.08 -4.10 4.84; N 3.77 -2.67 4.85; N 5.44 -3.14 2.44; Ir -1.36 -3.93 -5.46; Ir -2.72 3.15 -5.46; Ir 4.08 0.79 -5.46; Ir 1.36 -3.94 -5.47; Ir -4.10 0.80 -5.47; Ir 2.74 3.15 -5.47; Ti -0.82 3.37 6.08; Ti -2.50 -2.40 6.08; Ti 3.33 -0.97 6.08; Ti 4.19 -4.36 3.60; Ti 6.70 -1.99 1.23; N 0.00 0.00 7.22; Ti -3.77 2.64 6.06; Ti 4.17 1.94 6.06; Ti -0.40 -4.59 6.06; Ti 2.51 -3.89 6.07; Ti 5.81 -4.81 1.23; Ir -1.37 -0.78 -7.66; Ir 1.36 -0.80 -7.66; Ir 0.01 1.58 -7.67; N -2.07 2.14 7.25; N -0.81 -2.87 7.25; N 2.89 0.72 7.25; N -2.93 -0.70 7.25; N 0.86 2.88 7.25; Ir 5.43 -1.57 -5.45; N 2.07 -2.19 7.25; Ir 4.08 -3.93 -5.45; Ir -6.78 2.34 -3.24; Ir -6.80 3.89 -0.91; Ir -5.46 4.71 -3.24; N -5.44 3.14 4.83; Ir -0.02 -3.15 -7.68; Ir 2.74 1.56 -7.68; Ir -2.72 1.59 -7.68; Ir -5.44 3.14 -5.46; N 6.69 -1.93 4.85; Ti -0.37 1.66 8.43; Ti -1.25 -1.15 8.43; Ti 1.62 -0.51 8.43; Ti 6.26 -0.24 6.07; Ir 2.72 -3.14 -7.68; Ir -4.08 -0.78 -7.68; Ir 1.36 3.92 -7.68; Ir -2.73 -3.14 -7.67; Ir 4.09 -0.80 -7.67; Ir -1.36 3.94 -7.67; Ti 7.12 -3.62 3.60; Ti 5.44 -3.14 6.12; N 4.97 -1.47 7.31; N -5.05 1.44 7.27; N 3.78 3.65 7.27; N 1.28 -5.10 7.27; N 5.86 -4.83 4.85; Ti -3.36 1.01 8.44; Ti 2.56 2.41 8.44; Ti 0.81 -3.42 8.44; N 4.23 -4.39 7.31; Ir -5.43 1.57 -7.69; Ir -4.08 3.93 -7.69; Ir 6.80 -3.91 -5.45; Ti 4.53 0.25 8.43; Ti 3.66 -2.75 8.43; Ir 0.00 0.00 -9.83; Ir 5.44 -3.14 -7.68; Ir -8.16 4.72 -3.23; Ir -2.72 0.05 -9.87; Ir 2.74 -0.04 -9.86; Ir 1.40 2.33 -9.87; Ir -1.40 -2.35 -9.86; Ir 1.32 -2.38 -9.87; Ir -1.34 2.39 -9.86; Ti -5.44 3.14 8.41; Ti 2.96 -5.62 8.43; Ir 0.00 0.00 10.58; N 7.12 -3.57 7.31; Ti 6.67 -1.80 8.43; Ir -2.69 -0.07 10.62; Ir 1.29 2.37 10.62; Ir 1.41 -2.30 10.62; Ir -4.08 2.38 -9.89; Ir 0.03 4.71 -9.90; Ir 4.07 -2.38 -9.90; Ir -1.42 2.37 10.61; Ir -4.09 -2.33 -9.90; Ir -1.34 -2.42 10.61; Ir 2.77 0.04 10.61; Ir -6.80 3.92 -7.69; Ti 7.55 -5.30 6.07; Ir -5.43 0.01 -9.90; Ir -2.73 4.71 -9.90; Ti 5.99 -4.88 8.43; Ir -4.08 2.39 10.57; Ir -0.03 -4.73 10.57; Ir 4.11 2.34 10.57; Ir 4.14 -2.31 10.75; Ir 2.68 -4.63 10.63; Ir 5.53 -0.01 10.63; Ir -6.77 2.34 -9.89; Ir -5.46 4.70 -9.89; Ti 8.83 -4.05 8.43; Ir 5.37 -4.68 10.75; Ir 6.81 -2.43 10.75; Ir -8.15 4.70 -9.90; Ir 8.11 -4.79 10.63"}, "run_times": ["relaxations with the learned potential PET-MAD, which propose the guest's sites, 3 runs (108 to 187 atoms): 80 to 561 s each on 16 vCPUs (AMD EPYC).", "r²SCAN relaxation, 4 runs (108 to 109 atoms): 135 to 255 s each on 8 vCPUs (AMD EPYC).", "r²SCAN single point, with a search for lower electronic states, in the DFT code (108 atoms): 302 s on 16 vCPUs (AMD EPYC).", "r²SCAN single point, with a search for lower electronic states, in the DFT code, 9 runs (108 to 188 atoms): 42 to 132 s each on one H200.", "PBEsol stresses of the perfect crystal, for its lattice, in the DFT code (1 atoms): 5 s on 16 vCPUs (AMD EPYC).", "PBEsol single point, with a search for lower electronic states, in the DFT code, 5 runs (108 to 188 atoms): 21 to 123 s each on one H200.", "RPBE stresses of the perfect crystal, for its lattice, in the DFT code (1 atoms): 5 s on 16 vCPUs (AMD EPYC).", "RPBE single point, with a search for lower electronic states, in the DFT code, 3 runs (109 to 188 atoms): 26 to 126 s each on one H100.", "RPBE single point, with a search for lower electronic states, in the DFT code, 4 runs (108 to 188 atoms): 22 to 76 s each on one H200.", "r²SCAN relaxation, 11 runs (187 to 188 atoms): 14 to 97 s each on one H200.", "r²SCAN relaxation, 3 runs (188 atoms): 14 to 17 s each on one H100.", "r²SCAN single point, with a search for lower electronic states, in the DFT code, 3 runs (187 to 188 atoms): 87 to 269 s each on one H100.", "PBEsol single point, with a search for lower electronic states, in the DFT code, 2 runs (188 atoms): 59 to 74 s each on one H100."]}